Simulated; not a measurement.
{"formula": "Ni2AuSn", "space_group": "Fm-3m", "property": "relaxed structure and formation energy", "method": {"name": "r²SCAN", "program": "dft", "known_error": "On alloys and other crystals with few anions or none in our tests, it missed measured formation enthalpies by 0.05 eV per atom and volumes by 1.5% on average. Its competing phases and elements may have used any of our builds. Put on one zero, their energies agreed within 0.13 meV per atom in nine of ten, but about one magnetic run in fifty ended in another state."}, "notes": ["A learned potential took the relaxation's first steps, and DFT finished it. No distortion of lower symmetry was looked for, except any that an order of spins or orbitals brings, so the crystal may be unstable against one.", "The values with spin–orbit coupling rest on a further run, with no atom moved. All the others leave it out.", "The hull is built from a list of measured and predicted phases of these elements, in the same method. Most of those were relaxed by a learned potential and then loosely by DFT, which in a few left the potential's cell as it was.", "In our tests the cohesive energies of 22 transition metals missed by 0.4 eV per atom on average, and a compound carries its elements' errors in proportion.", "The states at the Fermi level are averaged over about 0.1 eV.", "The formation energy is relative to ferromagnetic fcc Ni, fcc Au and grey Sn.", "Our list of phases has no other structure of this formula, so none was compared.", "r²SCAN puts grey tin, the reference for Sn, about 0.1 eV per atom too far below white tin, the metal (against the real difference in Mehl et al., arXiv:2010.07168). So a metal's formation energy can be about 0.1 eV too high for each Sn atom, as our fit to measured intermetallics also finds, with a wide scatter. That changes its energy above the hull only where elemental Sn is a competing phase."], "structure": {"cell": {"a": 6.134}, "sites": [["Ni", "8c", 0.25, 0.25, 0.25], ["Au", "4a", 0, 0, 0], ["Sn", "4b", 0.5, 0.5, 0.5]], "relaxed_in": "r²SCAN", "before_relaxation": {"source": "a calculated one from the Alexandria database", "space_group": "Fm-3m", "cell": {"a": 6.208}, "sites": [["Ni", "8c", 0.25, 0.25, 0.25], ["Au", "4a", 0, 0, 0], ["Sn", "4b", 0.5, 0.5, 0.5]]}}, "values": {"formation_energy_eV_per_atom": -0.058, "energy_above_hull_meV_per_atom": 76, "cohesive_energy_eV_per_atom": 4.06, "band_gap_eV": 0.0, "states_at_fermi_level_per_eV_per_atom": 0.49, "unenhanced_sommerfeld_coefficient_mJ_per_K2_per_mol_of_atoms": 1.16, "density_g_per_cm3": 12.47, "volume_Å3_per_atom": 14.42, "magnetic_order": "none", "formation_energy_with_spin_orbit_eV_per_atom": -0.066, "band_gap_with_spin_orbit_eV": 0.0, "states_at_fermi_level_with_spin_orbit_per_eV_per_atom": 0.5, "dimensions_of_bonding": 3, "is_polar": false, "nearest_neighbours_Å": {"Ni–Au": 2.66, "Ni–Sn": 2.66}, "neighbours": {"Ni": "4 Sn at 2.66 Å, 4 Au at 2.66 Å and 6 Ni at 3.07 Å", "Au": "8 Ni at 2.66 Å and 6 Sn at 3.07 Å", "Sn": "8 Ni at 2.66 Å and 6 Au at 3.07 Å"}, "lowest_mixture_of_other_formulas": [{"formula": "Ni3Sn2", "space_group": "Pnma", "share_of_atoms": 0.625, "formation_energy_eV_per_atom": -0.215, "structure_is_from": "the Materials Project"}, {"formula": "Au", "share_of_atoms": 0.25}, {"formula": "Ni", "share_of_atoms": 0.125}], "energy_above_that_mixture_meV_per_atom": 76}, "notes_on_the_results": {"notes": ["No lower state came from starting with parallel spins."]}, "run_times": {"relaxation_and_ground_state": ["The learned potential PET-OMat, first guess at the structure, which DFT may not use (4 atoms): 8 s on 4 vCPUs (AMD EPYC).", "r²SCAN single point, 4 runs (4 atoms): from 6 s (8×8×8 k-mesh, light settings) to 8 s (8×8×8 k-mesh, spin-polarised, light settings) on 4 vCPUs (Intel Xeon), summing to 29 s.", "r²SCAN relaxation, 2 runs (4 atoms): 11 s (9×9×9 k-mesh, 5 steps) and 18 s (15×15×15 k-mesh, 4 steps) on 4 vCPUs (Intel Xeon).", "r²SCAN single point with band energies (4 atoms, 9×9×9 k-mesh, bands at 132 k-points): 11 s on 4 vCPUs (Intel Xeon).", "r²SCAN single point with density of states (4 atoms, 13×13×13 k-mesh): 12 s on 4 vCPUs (Intel Xeon).", "r²SCAN+SOC single point with density of states (4 atoms, 13×13×13 k-mesh): 5 s on 16 vCPUs (AMD EPYC).", "Together these used 7.3 vCPU-minutes."]}}